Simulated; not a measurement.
{"formula": "GaVO2", "space_group": "C2/m", "property": "Bader charges", "method": {"name": "r²SCAN+U (U = 1 eV on V), with Bader's analysis of the density", "program": "our DFT code", "known_error": "In our tests on over 100 crystals, our DFT code's and VASP's mean charges of an element differed by 0.01 e in the median, and by about 0.3 e at most, in perchlorates, where our DFT code's match a calculation with all the electrons."}, "notes": ["A Bader charge is not an oxidation state: in a salt it's usually smaller, and in an alloy it also counts how the atoms share the space.", "Our own script averages the atoms' charges, and gives any maximum of the density on a bond between two like atoms of a non-metal or metalloid to those atoms.", "Electrons between the atoms, as in an electride, count as an atom's unless the density has a maximum there.", "The remaining notes are on the crystal's structure and ground state.", "r²SCAN+U can choose the wrong magnetic order, or give one to a crystal that really has none.", "With a U, an order of the d orbitals can distort a crystal far more than it really does."], "caution": "The crystal's structure or ground state is in some doubt; see the notes after the results.", "structure": {"cell": {"a": 5.069, "b": 2.898, "c": 6.461, "beta": 104.19}, "sites": [["Ga", "2a", 0, 0, 0], ["V", "2d", 0, 0.5, 0.5], ["O", "4i", 0.1063, 0, 0.326]], "relaxed_in": "r²SCAN+U (U = 1 eV on V)", "starting_structure": "a calculated one from the Alexandria database"}, "values": {"mean_charges_e": {"Ga": 0.67, "V": 1.92, "O": -1.29}, "mean_basin_volumes_Å3": {"Ga": 15.7, "V": 7.5, "O": 11.4}}, "ground_state": {"method": "r²SCAN+U", "program": "our DFT code", "energy_above_hull_meV_per_atom": 179, "magnetic_order": "antiferromagnetic"}, "notes_on_the_results": {"notes": ["The remaining notes are on the crystal's structure and ground state.", "The crystal's relaxation began in space group R-3m with 4 atoms in the primitive cell, and didn't keep that symmetry.", "The crystal comes out as a metal with its U, which suits insulators: a U favours moments, and an order of charges or orbitals that would open a gap can be missed."]}, "run_times": {"this_property": ["Our DFT code, r²SCAN+U single point with Bader charges (8 atoms, 1,080 k-points, spin-polarised): 26 s on 16 vCPUs (AMD EPYC)."]}}